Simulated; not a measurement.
{"formula": "LiBF4·H2O", "space_group": "Pnna", "property": "band gap", "method": {"name": "HSE06, without phonons or spin–orbit coupling, but for the values that name the coupling", "program": "dft"}, "structure": {"cell": {"a": 10.081, "b": 13.215, "c": 5.045}, "sites": [["Li", "4c", 0.25, 0, 0.0344], ["Li", "4d", 0.1315, 0.25, 0.25], ["H", "8e", 0.0314, 0.0999, 0.0305], ["H", "8e", 0.1234, 0.1465, 0.8222], ["B", "8e", 0.1284, 0.6252, 0.982], ["O", "8e", 0.1213, 0.1239, 0.0046], ["F", "8e", 0.0144, 0.6854, 0.9909], ["F", "8e", 0.127, 0.5573, 0.1945], ["F", "8e", 0.1302, 0.5713, 0.7416], ["F", "8e", 0.2419, 0.6862, 0.9959]], "relaxed_in": "r²SCAN", "starting_structure": "a calculated one from the Materials Project"}, "values": {"band_gap_eV": 9.42, "gap_type": "direct", "valence_top_at": "Γ", "conduction_bottom_at": "Γ", "least_direct_gap_eV": 9.42, "band_gap_with_spin_orbit_eV": 9.42}, "ground_state": {"method": "r²SCAN", "program": "dft", "energy_above_hull_meV_per_atom": 0, "band_gap_eV": 8.04, "magnetic_order": "none"}, "notes_on_the_results": {"notes": ["Spin–orbit coupling doesn't change the gap in r²SCAN on this structure, and so is taken not to change HSE06's."], "on_the_method": {"known_error": "In our tests on 19 crystals other than halides to which it gave over 6 eV, HSE06 missed the measured gap, mostly an edge of absorption, by 0.65 eV on average, and was usually too narrow."}}, "run_times": {"this_property": ["HSE06 single point with band energies (72 atoms, 8 k-points, bands at 4 k-points): 25 s on 32 vCPUs (AMD EPYC).", "r²SCAN+SOC single point with band energies (72 atoms, 16 k-points, with a search for the band edges over many further k-points): 41 s on 16 vCPUs (AMD EPYC).", "Together these used 24 vCPU-minutes.", "Of these, the runs added for a study of the band edges with spin–orbit coupling (methods run: r²SCAN+SOC) used 11 vCPU-minutes.", "A calculation may also rest on runs that weren't added for it."]}}